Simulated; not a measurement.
{"formula": "MgV2O6", "space_group": "C2/m", "property": "relaxed structure and ground state", "method": {"name": "rev-vdW-DF2", "program": "VASP 6.6.1", "in_general": "The crystal is relaxed with density functional theory in VASP, a plane-wave PAW code, using rev-vdW-DF2, a nonlocal van der Waals functional, with spin. DFT starts from a learned potential's guess (PET-MAD or PET-OMat) where that lies near the starting structure, and from the starting structure too where the guess goes far. A few collinear magnetic orders are tried wherever a moment survives, and the relaxation keeps the starting symmetry unless such an order lowers it. All this is at 0 K, for perfectly ordered crystals, without zero-point energy, spin–orbit coupling or a Hubbard U. VASP gives the energies, forces and stresses, and our own optimiser moves the atoms and the cell, with the stress corrected for the finite cutoff."}, "structure": {"cell": {"a": 9.363, "b": 3.461, "c": 6.773, "beta": 112.51}, "sites": [["Mg", "2a", 0, 0, 0], ["V", "4i", 0.1913, 0, 0.6551], ["O", "4i", 0.037, 0, 0.7222], ["O", "4i", 0.3103, 0, 0.4387], ["O", "4i", 0.3471, 0, 0.8857]], "relaxed_in": "rev-vdW-DF2", "starting_structure": "a measured one from the Crystallography Open Database", "before_relaxation": {"space_group": "C2/m", "cell": {"a": 9.279, "b": 3.502, "c": 6.731, "beta": 111.77}, "sites": [["Mg", "2a", 0, 0, 0], ["V", "4i", 0.1949, 0, 0.6564], ["O", "4i", 0.0393, 0, 0.7236], ["O", "4i", 0.307, 0, 0.4348], ["O", "4i", 0.3483, 0, 0.8867]]}}, "values": {"volume_Å3_per_atom": 11.26, "density_g_per_cm3": 3.64, "formation_energy_eV_per_atom": -2.6, "band_gap_eV": 2.57, "least_direct_gap_eV": 2.59, "magnetic_order": "none"}, "measured": ["Measured at an unlisted temperature: a = 9.279 Å, b = 3.502 Å, c = 6.731 Å and β = 111.77° (Ng and Calvo, Canadian Journal of Chemistry 50, 3619, 1972; COD 1522587). The relaxed volume is 0.2% smaller. In the measured cell, the relaxed fractional coordinates put every atom within 0.04 Å of its measured place."], "notes_on_the_results": {"notes": ["Relaxed MgV₂O₆: space group C2/m, 9 atoms in the primitive cell, 11.26 Å³ per atom, 3.64 g/cm³", "Neighbours: Mg has 6 O (2 at 2.04 and 4 at 2.19 Å) [MgO₆ octahedron, angles 76 to 104°]. V has 5 O (4 at 1.67 to 1.84 and 1 at 2.15 Å) [distorted VO₅ square pyramid; 1 more O at 2.63 Å]. O1 has 1 V at 1.67 Å and 1 Mg at 2.04 Å. O2 has 3 V (2 at 1.84 and 1 at 2.15 Å, the nearest two 140° apart). O3 has 1 V at 1.68 Å and 2 Mg at 2.19 Å. The shortest V–V distance is 3.22 Å, Mg–V 3.41 Å and Mg–Mg 3.46 Å.", "DFT ends in this structure both from the starting structure and from a learned potential's guess.", "Formation energy: −2.600 eV per atom, from hcp Mg (space group P6_3/mmc), bcc V (space group Im-3m) and O₂ molecules.", "Magnetism: no moments survive from a start with parallel spins.", "Band gap (rev-vdW-DF2): 2.57 eV, indirect, from a point near k = (0.48, 0.35, 0.33) to a point near k = (0.62, 0.38, −0.64). At their nearest, the two edges' k-points lie 0.13 Å⁻¹ apart. The least direct gap is 2.59 eV, at a point near k = (0.52, 0.39, −0.6). Here k is in the reciprocal axes of the conventional cell."]}, "run_times": {"this_calculation": ["VASP, rev-vdW-DF2 single point, 3 runs (9 atoms): from 53 s (50 k-points, spin-polarised, light settings) to 1.8 min (240 k-points) on 16 vCPUs, summing to 3.6 min.", "The learned potential PET-OMat, finite-difference Hessian to precondition DFT's relaxation, 3 runs (9 atoms): 9 to 12 s each on 4 vCPUs (AMD EPYC), summing to 31 s.", "VASP, rev-vdW-DF2 relaxation, unconverged (9 atoms, 50 k-points, 26 steps): 11 min on 16 vCPUs (AMD EPYC).", "VASP, rev-vdW-DF2 relaxation, 2 runs (9 atoms): 85 s (30 k-points, 4 steps) and 96 s (60 k-points, 3 steps) on 16 vCPUs (AMD EPYC).", "VASP, rev-vdW-DF2 single point with band energies (9 atoms, 108 k-points, bands at 340 k-points): 2.7 min on 16 vCPUs (AMD EPYC).", "Together these used 5.5 vCPU-hours."]}}